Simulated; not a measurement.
{"molecule": "IrO4", "what": "How iridium tetroxide ionises, takes up an electron and breaks into ions, in the gas", "formula": "IrO4", "about": "Each species is calculated as one molecule in vacuum, in its lowest form found. Molecules are chosen to fill series, and some have never been made.", "series": ["The ions of MO4, in the gas", "The ions of IrOₙ, in the gas", "Ions by the loss of O from MO4, in the gas", "Ions by the loss of O from IrOₙ, in the gas"], "method": {"program": "PySCF 2.15.1, with density fitting. Our own code converges most of its orbitals, by direct minimisation, moves the atoms, and does some of its sums in a faster order.", "structures": "Relaxed in ωB97X-D3(BJ) and def2-TZVP (def2-SVP on C and H past 12 atoms), with core potentials beyond Kr, and with diffuse s and p functions for an anion. Differences of its forces gave the harmonic vibrations. Hirshfeld's charges and spins rest on spherical, spin-restricted Hartree–Fock atoms in their ground configurations, with fractional fillings.", "search": "A neutral's shapes, conformers and spins were searched with the learned potential OrbMol-v2, and then with DFT. Each ion was relaxed in its likely spins, first in def2-SVP, from the neutral's structure, from forms that the potential proposed and, with up to 8 atoms, from stretched and bent ones. It's the lowest form that any start reached, even if its bonds changed. Other isomers weren't searched for, and may lie lower. For IrO4⁺, a low form with other bonds that the search had passed over was then tried in ωB97M-V. Whatever its spin, such a further form is given only if, with the shared terms, it's over 0.05 eV below the first in ωB97M-V, and below it in another functional too.", "energies": "Differences of single points on those structures, with all electrons and scalar relativity (X2C), in x2c-TZVPPall with diffuse s, p and d functions (on H, x2c-TZVPall with a diffuse s). Each electronic state is the lowest found in ωB97X-D3(BJ), and the other methods start from it. Open shells are unrestricted, and so is a singlet where that was found to lower it. The main method is ωB97M-V, whose VV10 term is added after convergence, and B2GP-PLYP is a double hybrid. Each species has the spin that is lowest in ωB97M-V, unless all three other functionals put another lower. PBE0, and r²SCAN more so, tend to spread a hole or an extra electron too widely, which makes such ions too stable. An anion counts only if it holds its electron, in ωB97M-V and at its own structure, since the energy of one that doesn't depends on the basis.", "CCSD(T)": "On BHandHLYP's determinant of the same state, in x2c-QZVPPall with diffuse s to f functions (on H, x2c-TZVPPall with diffuse s and p). The empty orbitals are cut to the natural ones with fillings over about 10⁻⁴, and MP2 adds the rest. The valence is correlated, with the outer core of groups 1 to 12 and the filled d shell of groups 13 and 14. It isn't extrapolated to a complete basis.", "shared_terms": "Every method's value includes the same spin–orbit shift, from two-component X2C with Boettger's screening, in a split-valence basis, with 30% exact and 70% non-collinear Slater exchange, whose spin part is scaled where a transition metal's spin would otherwise change. In tests that scaling itself lowered a state by up to 0.14 eV (2% of an ionisation energy), and which states had it isn't recorded. The shift can also miss much of a degenerate level's lowering, which matters most in small radicals of heavy metals. Adiabatic values and thresholds are for 0 K, with the same unscaled zero-point energies. Vertical ones have none. An affinity is positive where the anion lies below the neutral."}, "checks_against_measurements": ["On 24 measured vertical ionisation energies of transition metals' compounds (d⁰ and d¹⁰ halides and oxides, metallocenes and two carbonyls), ωB97M-V is off by a mean of 0.22 eV (2.3%), which passes the limit of 5% that was set beforehand, as do its trends. It had no case like this one, so this counts as unchecked.", "On 23 measured adiabatic ionisation energies of transition metals' compounds (small oxides, carbonyls, Cp compounds and three monofluorides), ωB97M-V is off by a mean of 0.22 eV (2.9%), which passes the limit of 5% that was set beforehand, as do its trends. It had no case like this one, so this counts as unchecked.", "On 36 measured adiabatic electron affinities of transition metals' compounds (mostly oxides and carbonyls, with only two halides), ωB97M-V is off by a mean of 0.20 eV (9.8%), which passes the limit of 12% that was set beforehand, as do its trends. It had no case like this one, so this counts as unchecked.", "On 14 measured vertical detachment energies (two thirds of them of metal halides' closed-shell anions), ωB97M-V is off by a mean of 0.13 eV (2.7%), but that is too few to judge. It gave no value for 1 more. Its mean signed error is -2.0%, and its largest is 0.22 eV. Its differences between related molecules are 17% off, and 5 of the 5 that are clearly not zero have the right sign. The other methods' mean errors are PBE0-D3(BJ) 11.1% on 14, r²SCAN-D4 15.0% on 14, B2GP-PLYP-D3(BJ) 5.4% on 14, CCSD(T) 1.2% on 14.", "On 16 measured thresholds of dissociative ionisation (of halomethanes, three hydrides and three carbonyls), ωB97M-V is off by a mean of 0.25 eV (2.1%), which passes the limit of 3% that was set beforehand, as do its trends. It had no case like this one, so this counts as unchecked.", "Vertical affinities and the other thresholds have no check of their own."], "check_of_the_search": "120 of these molecules, of up to 25 atoms, were drawn at random and calculated again from other starts, with twice the search. Of 63 main-group ones, 59 kept their ionisation energies and adiabatic affinity within 0.05 eV (about 0.5% of an ionisation energy), and in 1 a value changed by over 0.2 eV or only one search found the ion. Of 57 with a transition metal, 54 kept their ionisation energies and adiabatic affinity within 0.05 eV (about 0.5% of an ionisation energy), and in none a value changed by over 0.2 eV or only one search found the ion.", "check_in_a_second_code": "Psi4 1.11 repeated ωB97M-V's single points for 56 small molecules drawn at random, from its own first guess and with no search for the electronic state. Of 99 adiabatic ionisation energies and affinities, 88 agree within 0.02 eV (about 0.2% of an ionisation energy, or 1% of an affinity), and 9 differ by over 0.1 eV. In 8 of those Psi4's total energies are the higher, as they would be if it stopped in a higher state. The median difference is 0.3 meV. ", "doubts": ["Some of these results are doubtful; see the notes after them."], "ionisation": {"vertical_ionisation_energy": {"eV": {"ωB97M-V": 10.61, "PBE0-D3(BJ)": 10.39, "r²SCAN-D4": 9.93, "B2GP-PLYP-D3(BJ)": 9.08, "CCSD(T)": 9.61}, "agreement": "They agree on its sign, and span 1.53 eV (14% of ωB97M-V's).", "of_which_eV": {"spin–orbit": 0.04}}, "adiabatic_ionisation_energy": {"eV": {"ωB97M-V": 10.36, "PBE0-D3(BJ)": 10.19, "r²SCAN-D4": 9.87, "B2GP-PLYP-D3(BJ)": 9.37, "CCSD(T)": 9.75}, "agreement": "They agree on its sign, and span 0.99 eV (10% of ωB97M-V's).", "of_which_eV": {"zero-point": 0.04, "spin–orbit": 0.01}}, "the_ion's_relaxation_from_the_neutral's_structure_in_ωB97M-V_eV": -0.27, "the_orbital_that_is_emptied_in_ωB97M-V": {"percent_on": {"O 2p": 66, "Ir 5d": 33}, "rms_radius_Å": 1.6, "without_that_electron_it_is_a": "singlet"}}, "attachment": {"vertical_electron_affinity": {"eV": {"ωB97M-V": 3.41, "PBE0-D3(BJ)": 3.17, "r²SCAN-D4": 2.77, "B2GP-PLYP-D3(BJ)": 2.38, "CCSD(T)": 2.73}, "agreement": "They agree on its sign, and span 1.03 eV (30% of ωB97M-V's).", "of_which_eV": {"spin–orbit": 0.03}}, "adiabatic_electron_affinity": {"eV": {"ωB97M-V": 3.67, "PBE0-D3(BJ)": 3.45, "r²SCAN-D4": 3.19, "B2GP-PLYP-D3(BJ)": 2.89, "CCSD(T)": 3.2}, "agreement": "They agree on its sign, and span 0.78 eV (21% of ωB97M-V's).", "of_which_eV": {"zero-point": 0.04, "spin–orbit": 0.0}}, "anion's_vertical_detachment_energy": {"eV": {"ωB97M-V": 3.96, "PBE0-D3(BJ)": 3.69, "r²SCAN-D4": 3.27, "B2GP-PLYP-D3(BJ)": 2.73, "CCSD(T)": 3.14}, "agreement": "They agree on its sign, and span 1.23 eV (31% of ωB97M-V's).", "of_which_eV": {"spin–orbit": 0.03}}, "the_ion's_relaxation_from_the_neutral's_structure_in_ωB97M-V_eV": -0.24, "the_extra_electron's_orbital_in_the_relaxed_anion_in_ωB97M-V": {"percent_on": {"O 2p": 64, "Ir 5d": 35}, "rms_radius_Å": 1.6, "without_that_electron_it_is_a": "doublet"}}, "breaking": {"a_threshold_is": "The least energy that an electron has to bring, for two parts at rest in their lowest forms. An ion can appear later than that, since no barrier or rate of breaking is calculated, and attachment happens only at the molecule's resonances, which aren't calculated either. A negative threshold means that the step gives out energy. To break a bond into neutrals or an ion pair, an electron usually has to excite the molecule first, which can take several eV more than the energy given. Only the breaks that are listed were calculated, and another, such as one within a ligand or the loss of H2 or HX, may need less.", "breaks": [{"parts": [{"species": "IrO3", "name": "iridium trioxide", "spins": {"IrO3": "doublet", "IrO3⁺": "singlet", "IrO3⁻": "triplet"}, "in_ωB97M-V_eV": {"adiabatic ionisation energy": 10.68, "adiabatic electron affinity": 3.33}}, {"species": "O", "name": "oxygen atom", "spins": {"O": "triplet", "O⁺": "quartet", "O⁻": "doublet"}, "in_ωB97M-V_eV": {"adiabatic ionisation energy": 13.79, "adiabatic electron affinity": 1.47}}], "thresholds": [{"bond dissociation energy at 0 K": "IrO4 → IrO3 + O", "eV": {"ωB97M-V": 1.97, "PBE0-D3(BJ)": 2.34, "r²SCAN-D4": 3.01, "B2GP-PLYP-D3(BJ)": 3.77, "CCSD(T)": 2.62}, "agreement": "They agree on its sign, and span 1.80 eV (91% of ωB97M-V's).", "of_which_eV": {"zero-point": -0.12, "spin–orbit": 0.05}}, {"dissociative ionisation": "e⁻ + IrO4 → IrO3⁺ + O + 2 e⁻", "eV": {"ωB97M-V": 12.64, "PBE0-D3(BJ)": 13.03, "r²SCAN-D4": 13.52, "B2GP-PLYP-D3(BJ)": 13.04, "CCSD(T)": 12.76}, "agreement": "They agree on its sign, and span 0.88 eV (7% of ωB97M-V's).", "of_which_eV": {"zero-point": -0.08, "spin–orbit": 0.02}, "dissociation_energy_of_IrO4⁺_into_these_in_ωB97M-V_eV": 2.29}, {"dissociative ionisation": "e⁻ + IrO4 → IrO3 + O⁺ + 2 e⁻", "eV": {"ωB97M-V": 15.75, "PBE0-D3(BJ)": 16.17, "r²SCAN-D4": 16.7, "B2GP-PLYP-D3(BJ)": 17.42, "CCSD(T)": 16.13}, "agreement": "They agree on its sign, and span 1.67 eV (11% of ωB97M-V's).", "of_which_eV": {"zero-point": -0.12, "spin–orbit": 0.05}, "dissociation_energy_of_IrO4⁺_into_these_in_ωB97M-V_eV": 5.4}, {"dissociative attachment": "e⁻ + IrO4 → IrO3⁻ + O", "eV": {"ωB97M-V": -1.36, "PBE0-D3(BJ)": -0.88, "r²SCAN-D4": -0.05, "B2GP-PLYP-D3(BJ)": -0.03, "CCSD(T)": -0.57}, "agreement": "They leave its sign open, as one is within 0.05 eV of zero, and span 1.33 eV (98% of ωB97M-V's).", "of_which_eV": {"zero-point": -0.11, "spin–orbit": 0.1}, "dissociation_energy_of_IrO4⁻_into_these_in_ωB97M-V_eV": 2.3}, {"dissociative attachment": "e⁻ + IrO4 → IrO3 + O⁻", "eV": {"ωB97M-V": 0.5, "PBE0-D3(BJ)": 0.97, "r²SCAN-D4": 1.52, "B2GP-PLYP-D3(BJ)": 2.4, "CCSD(T)": 1.23}, "agreement": "They agree on its sign, and span 1.90 eV (380% of ωB97M-V's).", "of_which_eV": {"zero-point": -0.12, "spin–orbit": 0.05}, "dissociation_energy_of_IrO4⁻_into_these_in_ωB97M-V_eV": 4.16}, {"ion pair": "e⁻ + IrO4 → IrO3⁺ + O⁻ + e⁻", "eV": {"ωB97M-V": 11.17, "PBE0-D3(BJ)": 11.66, "r²SCAN-D4": 12.03, "B2GP-PLYP-D3(BJ)": 11.67, "CCSD(T)": 11.37}, "agreement": "They agree on its sign, and span 0.86 eV (8% of ωB97M-V's).", "of_which_eV": {"zero-point": -0.08, "spin–orbit": 0.02}}]}], "notes": ["In ωB97M-V the lowest dissociative ionisation here is e⁻ + IrO4 → IrO3⁺ + O + 2 e⁻, at 12.64 eV. It's the lowest in the other methods too.", "In ωB97M-V the lowest dissociative attachment here is e⁻ + IrO4 → IrO3⁻ + O, at -1.36 eV. It's the lowest in the other methods too."]}, "structures": [{"species": "IrO4", "spin": "doublet", "⟨S²⟩_in_ωB97M-V": 0.76, "starts_relaxed": {"by the learned potential": 16, "by DFT": 5}, "in_ωB97X-D3(BJ)": {"parts": [{"part": "Ir", "count": 1, "Hirshfeld_charge_e": 0.93, "Hirshfeld_spin": 0.4}, {"part": "O", "count": 4, "distances_Å": {"Ir–O": 1.704}, "Hirshfeld_charge_e": -0.23, "Hirshfeld_spin": 0.15}], "angles_degrees": {"O–Ir–O": [107, 115]}, "zero_point_energy_eV": 0.333, "harmonic_wavenumbers_cm⁻¹": "213 257 302 319 319 950 990 990 1025", "atoms_Å": "Ir 0.000 0.000 0.000; O 0.550 -1.357 -0.873; O 0.838 1.446 -0.333; O 0.235 -0.342 1.653; O -1.625 0.253 -0.448"}}, {"species": "IrO4⁺", "spin": "singlet", "spins_relaxed": ["singlet", "triplet"], "starts_relaxed": {"by the learned potential": 40, "by DFT": 17}, "in_ωB97X-D3(BJ)": {"parts": [{"part": "Ir", "count": 1, "Hirshfeld_charge_e": 1.19}, {"part": "O", "count": 4, "distances_Å": {"Ir–O": 1.669}, "Hirshfeld_charge_e": -0.05}], "angles_degrees": {"O–Ir–O": [109]}, "zero_point_energy_eV": 0.375, "harmonic_wavenumbers_cm⁻¹": "349 350 351 354 355 1071 1071 1072 1082", "atoms_Å": "Ir 0.000 0.000 0.000; O 0.590 -1.315 -0.841; O 0.844 1.369 -0.445; O 0.184 -0.258 1.638; O -1.618 0.205 -0.353"}}, {"species": "IrO4⁻", "spin": "triplet", "⟨S²⟩_in_ωB97M-V": 2.02, "spins_relaxed": ["singlet", "triplet"], "electronic_energies_of_other_low_spins_over_this_one_eV": {"singlet": {"ωB97M-V": 0.2, "PBE0-D3(BJ)": 0.2, "r²SCAN-D4": 0.23, "B2GP-PLYP-D3(BJ)": 0.15, "note": "This is a mixture of spins (⟨S²⟩ is 1.02 in ωB97M-V), so the pure singlet's gap may differ much. It's probably about twice as large."}}, "starts_relaxed": {"by the learned potential": 40, "by DFT": 17}, "in_ωB97X-D3(BJ)": {"parts": [{"part": "Ir", "count": 1, "Hirshfeld_charge_e": 0.66, "Hirshfeld_spin": 0.87}, {"part": "O", "count": 4, "distances_Å": {"Ir–O": 1.75}, "Hirshfeld_charge_e": -0.41, "Hirshfeld_spin": 0.28}], "angles_degrees": {"O–Ir–O": [109, 110]}, "zero_point_energy_eV": 0.289, "harmonic_wavenumbers_cm⁻¹": "207 210 210 247 248 862 862 862 949", "atoms_Å": "Ir 0.000 0.000 0.000; O 0.609 -1.355 -0.925; O 0.899 1.442 -0.418; O 0.185 -0.328 1.709; O -1.694 0.242 -0.368"}}], "notes_on_the_results": {"doubts": ["ωB97M-V is 1.00 eV from CCSD(T) for the vertical ionisation energy (and over 0.35 eV for the adiabatic electron affinity, the adiabatic ionisation energy, the vertical electron affinity, the anion's vertical detachment energy and 4 thresholds), so the main value is unsure.", "CCSD(T) is unsure, since its triples move it by 1.31 eV for e⁻ + IrO4 → IrO3⁻ + O (and over 0.6 eV for the adiabatic ionisation energy, the vertical electron affinity, the anion's vertical detachment energy, the vertical ionisation energy and 4 more thresholds).", "The double hybrid lies 0.88 eV outside the other functionals' range for e⁻ + IrO4 → IrO3 + O⁻ (and over 0.6 eV for the vertical ionisation energy and 2 more thresholds). Either side may be wrong, as where one determinant describes a species badly.", "In the reference determinant of CCSD(T), IrO3 is a mixture of spins (⟨S²⟩ is 1.14, against 0.75 for a pure doublet), which makes CCSD(T) and B2GP-PLYP-D3(BJ) less sure.", "In B2GP-PLYP-D3(BJ) and CCSD(T) the adiabatic ionisation energy is above the vertical one, by up to 0.27 eV in electronic energy, which a method's own lowest structures and states couldn't give. These are single points on ωB97X-D3(BJ)'s, so at least one of the two values is poor there.", "In B2GP-PLYP-D3(BJ) the adiabatic affinity is above the vertical detachment energy, by up to 0.14 eV in electronic energy, which a method's own lowest structures and states couldn't give. These are single points on ωB97X-D3(BJ)'s, so at least one of the two values is poor there."]}, "run_times": ["search over shapes, conformers and spins, with the learned potential OrbMol-v2, 2 runs (4 to 5 atoms): 13 s each on 4 vCPUs (AMD EPYC).", "ωB97X-D3(BJ) relaxations of a neutral species, with its vibrations, and its single points in four functionals and with spin–orbit coupling, and its ions at that structure, its Hartree–Fock orbitals and its dipole in small fields, in PySCF, 3 runs (1 to 5 atoms): 36 to 1,186 s each on 4 vCPUs (AMD EPYC).", "CCSD(T) in a quadruple-zeta basis, in PySCF, 12 runs (4 to 5 atoms): 107 to 1,102 s each on 16 vCPUs (AMD EPYC, Intel Xeon).", "search over the ions' shapes, conformers and spins, with the learned potential OrbMol-v2, 2 runs (4 to 5 atoms): 29 to 45 s each on 4 vCPUs (AMD EPYC).", "ωB97X-D3(BJ) relaxations of a cation, with its vibrations, and its single points in four functionals and with spin–orbit coupling, in PySCF, 4 runs (1 to 5 atoms): 7 to 1,162 s each on 4 vCPUs (AMD EPYC).", "ωB97X-D3(BJ) relaxations of an anion, with its vibrations, and its single points in four functionals and with spin–orbit coupling, in PySCF, 3 runs (1 to 5 atoms): 10 to 1,793 s each on 4 vCPUs (AMD EPYC).", "CCSD(T) in a quadruple-zeta basis, in PySCF, 3 runs (1 atoms): 5 to 10 s each on 4 vCPUs (AMD EPYC)."]}